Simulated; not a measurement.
{"formula": "CrRuAs", "space_group": "Pnma", "property": "relaxed structure and formation energy", "method": {"name": "r²SCAN", "program": "dft", "known_error": "On magnetic metals in our tests, it missed measured formation enthalpies by 0.08 eV per atom and volumes by 2% on average. Its competing phases and elements may have used any of our builds. Put on one zero, their energies agreed within 0.13 meV per atom in nine of ten, but about one magnetic run in fifty ended in another state."}, "notes": ["A learned potential took the relaxation's first steps, and DFT finished it. No distortion of lower symmetry was looked for, except any that an order of spins or orbitals brings, so the crystal may be unstable against one.", "The hull is built from a list of measured and predicted phases of these elements, in the same method. Most of those were relaxed by a learned potential and then loosely by DFT, which in a few left the potential's cell as it was.", "In our tests the cohesive energies of 22 transition metals missed by 0.4 eV per atom on average, and a compound carries its elements' errors in proportion.", "The relaxed crystal is itself among the listed phases, one from the Materials Project.", "r²SCAN puts the magnetic metals Cr, Fe and Co too low in energy beside many of their compounds, so one that has been made can seem unstable, most of all where that element is among its competing phases. In our tests, the formation energies of CoSb, Co₂P, Zr₂Co, HfCo₂, FeGe, FeSi and Cr₃Si lay about 0.1 to 0.2 eV per atom above measured ones, but those of Pt's alloys with Cr or Fe (CrPt₃, FePt, FePt₃ and Fe₃Pt) lay about as far below.", "r²SCAN can give a metal moments that are too large, or that the real one lacks, and can choose the wrong order.", "r²SCAN's large moments on Cr made several metals' volumes over 5% too large in our tests."], "caution": "Some of these results are doubtful; see the notes after them.", "structure": {"cell": {"a": 6.324, "b": 3.93, "c": 7.167}, "sites": [["Cr", "4c", 0.0271, 0.25, 0.1822], ["Ru", "4c", 0.1466, 0.25, 0.5625], ["As", "4c", 0.266, 0.25, 0.8796]], "relaxed_in": "r²SCAN", "before_relaxation": {"source": "a calculated one from the Open Quantum Materials Database", "space_group": "Pnma", "cell": {"a": 6.029, "b": 3.964, "c": 7.331}, "sites": [["Cr", "4c", 0.0351, 0.25, 0.1914], ["Ru", "4c", 0.157, 0.25, 0.5618], ["As", "4c", 0.2503, 0.25, 0.8828]]}}, "values": {"formation_energy_eV_per_atom": -0.3, "energy_above_hull_meV_per_atom": 0, "cohesive_energy_eV_per_atom": 4.52, "band_gap_eV": 0.0, "states_at_fermi_level_per_eV_per_atom": 0.03, "unenhanced_sommerfeld_coefficient_mJ_per_K2_per_mol_of_atoms": 0.08, "density_g_per_cm3": 8.5, "volume_Å3_per_atom": 14.84, "magnetic_order": "antiferromagnetic", "kind_of_order_is_decided_in_this_method": true, "net_moment_μB_per_formula_unit": 0.0, "dimensions_of_bonding": 3, "is_polar": false, "nearest_neighbours_Å": {"Ru–As": 2.39, "Cr–As": 2.64}, "neighbours": {"Cr": "5 As (1 at 2.64, 2 at 2.74 and 2 at 2.75 Å), 6 Ru (1 at 2.83, 2 at 2.90 and 3 at 2.98 Å) and 4 Cr (2 at 3.29 and 2 at 3.31 Å)", "Ru": "4 As (1 at 2.39, 2 at 2.43 and 1 at 2.44 Å), 6 Cr (1 at 2.83, 2 at 2.90 and 3 at 2.98 Å) and 2 Ru at 2.85 Å [RuAs₄ tetrahedron, angles 99 to 116°]", "As": "4 Ru (1 at 2.39, 2 at 2.43 and 1 at 2.44 Å) and 5 Cr (1 at 2.64, 2 at 2.74 and 2 at 2.75 Å)"}, "lowest_mixture_of_other_formulas": [{"formula": "CrAs", "space_group": "P6_3/mmc", "share_of_atoms": 0.667, "formation_energy_eV_per_atom": -0.404, "structure_is_from": "the Materials Project"}, {"formula": "Ru", "share_of_atoms": 0.333}], "energy_above_that_mixture_meV_per_atom": -31}, "notes_on_the_results": {"notes": ["The states at the Fermi level are averaged over about 0.1 eV. Its bands overlap so little that this average may be what gives it most of them, so they and the Sommerfeld coefficient are only rough.", "Through its 5 As, Cr shares edges with 6 Cr and 6 Ru, and corners with 8 Cr (Cr–As–Cr 134 to 139°) and 8 Ru. Through its 4 As, Ru shares edges with 6 Cr and 2 Ru, and corners with 8 Cr and 8 Ru (Ru–As–Ru 108 to 126°).", "The formation energy is relative to antiferromagnetic bcc Cr, hcp Ru and black As (not its usual form).", "Another structure of this formula, one built by analogy with a form of MnRuAs, in space group P-62m, lies 30 meV per atom above the crystal.", "Any gap is under 0.05 eV, as the valence and conduction bands touch or nearly do.", "Its bands, in r²SCAN, touch or overlap only slightly, and that functional can close a real gap."]}, "run_times": {"relaxation_and_ground_state": ["The learned potential PET-OMat, first guess at the structure, which DFT may not use (12 atoms): 10 s on 4 vCPUs (AMD EPYC).", "r²SCAN single point, 7 runs (12 atoms, spin-polarised): from 13 s (48 k-points) to 31 s (200 k-points, light settings) on 4 vCPUs (AMD EPYC), summing to 3.0 min.", "r²SCAN single point, 12 runs (spin-polarised): from 10 s (12 atoms, 200 k-points, light settings) to 34 s (12 atoms, 540 k-points) on 16 vCPUs (AMD EPYC), summing to 4.1 min.", "r²SCAN relaxation, 3 runs (12 atoms, 224 k-points, spin-polarised, 7 steps): 21 to 30 s each on 16 vCPUs (AMD EPYC), summing to 79 s.", "r²SCAN single point with band energies, 4 runs (12 atoms, 540 k-points, spin-polarised): from 33 s (bands at 12 k-points) to 92 s (bands at 353 k-points) on 16 vCPUs (AMD EPYC), summing to 4.6 min.", "Together these used 2.9 vCPU-hours."]}}